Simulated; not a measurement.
{"formula": "Hf4CoAuP2", "space_group": "Pm", "property": "Bader charges", "method": {"name": "r²SCAN, with Bader's analysis of the density", "program": "our DFT code", "known_error": "In our tests on over 100 crystals, our DFT code's and VASP's mean charges of an element differed by 0.01 e in the median, and by about 0.3 e at most, in perchlorates, where our DFT code's match a calculation with all the electrons."}, "notes": ["Sites are numbered by element in the order of the structure's list, and are given only where an element's atoms differ by 0.05 e or more.", "A Bader charge is not an oxidation state: in a salt it's usually smaller, and in an alloy it also counts how the atoms share the space.", "Our own script averages the atoms' charges, and gives any maximum of the density on a bond between two like atoms of a non-metal or metalloid to those atoms.", "Electrons between the atoms, as in an electride, count as an atom's unless the density has a maximum there.", "The values leave out spin–orbit coupling.", "The remaining notes are on the crystal's structure and ground state.", "r²SCAN puts the magnetic metals Cr, Fe and Co too low in energy beside many of their compounds, so one that has been made can seem unstable, most of all where that element is among its competing phases."], "caution": "The crystal's structure or ground state is in some doubt; see the notes after the results.", "values": {"mean_charges_e": {"Hf": 1.59, "Co": -1.47, "Au": -1.69, "P": -1.59}, "charges_of_unlike_sites_e": {"Hf1": 1.61, "Hf2": 1.55, "Hf3": 1.7, "Hf4": 1.5, "P1": -1.4, "P2": -1.79}, "mean_basin_volumes_Å3": {"Hf": 14.1, "Co": 17.5, "Au": 24.1, "P": 19.8}}, "structure": {"cell": {"a": 5.244, "b": 3.617, "c": 7.69, "beta": 109.39}, "sites": [["Hf", "1a", 0, 0, 0], ["Hf", "1a", 0.494, 0, 0.4522], ["Hf", "1b", 0.0562, 0.5, 0.6045], ["Hf", "1b", 0.5645, 0.5, 0.1331], ["Co", "1a", 0.9226, 0, 0.3482], ["Au", "1b", 0.6463, 0.5, 0.7542], ["P", "1a", 0.3839, 0, 0.8582], ["P", "1b", 0.1348, 0.5, 0.2623]], "relaxed_in": "r²SCAN", "starting_structure": "a calculated one from the Open Quantum Materials Database"}, "ground_state": {"method": "r²SCAN", "program": "our DFT code", "energy_above_hull_meV_per_atom": 89, "magnetic_order": "antiferromagnetic", "kind_of_order_is_decided_in_this_method": false}, "notes_on_the_results": {"notes": ["The remaining notes are on the crystal's structure and ground state.", "The magnetic order is undecided, since the lowest states are too close to rank with confidence. DFT often gives a metal weak moments that the real one lacks, so this one's may not be real."]}, "run_times": {"this_property": ["Our DFT code, r²SCAN single point with Bader charges (16 atoms, 320 k-points, spin-polarised): 2.2 min on 16 vCPUs (AMD EPYC)."]}}